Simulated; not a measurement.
{"film": "amorphous InGaZnO₄ of low density (4.75 g/cm³)", "defect": "one H in an oxygen vacancy", "method": "Plane-wave PAW DFT in VASP 6.6.1, with the potentials In_d, Ga_d_GW, Zn, O and H, at 450 eV, in a periodic amorphous cell of about 72 metal atoms, made self-consistent at the one k-point (¼, ¼, ¼). Each run begins with a rough one in PBEsol, which in a charged cell gives a BRMIX warning, as it starts from neutral atoms. Every run is a single point at a structure that r²SCAN relaxed in our DFT code, in a cell that a learned potential had quenched. A defect's structure is a minimum from a search about one site. It needn't be the lowest there, nor its charge the stable one. The cell has one defect for about 100 O, and a uniform background cancels any charge. Its O are matched to the perfect film's by the least movement, which also names any vacant site, and a distance from the defect is from the nearest of that site and its H. r²SCAN and LAK are meta-GGAs, and HSE06 is a screened hybrid. A shift is a core electron's binding energy, as XPS sees it, less its element's mean in the perfect cell. An initial-state shift has no hole, and is that of the depth of r²SCAN's 1s level, for the metals too. A shift with the hole comes from the cost in total energy of taking an electron from one atom's O 1s, In 3d, Ga 2p or Zn 2p shell and out of the cell, while the valence electrons relax, without spin, and the atoms and the other core electrons are held. That cost less the 1s level's depth is set against its mean over eight O, or two atoms of that metal, drawn at random from the perfect cell, and the difference is added to the initial-state shift. A defect's cell is aligned with the perfect one on the levels of the half of the atoms that lie furthest from the defect. The atoms described are any hydroxyl's O, the nearest metal to any H on metal and, where electrons are trapped, the nearby metal or pair of metals whose spheres gain most s electrons in r²SCAN. Beside an H, those must also match the metals that hold the electrons in our DFT code. If that leaves no O or no metal, the most changed one is added, which is that within 4 Å whose 1s level the defect moves most, up or down. In, Ga and Zn count as bonded to O within 2.65, 2.35 and 2.5 Å, and to H within 2.45, 2.2 and 2.25, and H to O within 1.3.", "film's_making": "The film is modelled by 8 cubic, periodic and stoichiometric cells of 168 atoms, with no surface and no hydrogen of their own. A learned potential cooled each from a melt, at 10 K/ps from 1,900 to 700 K, in a swollen box that it then released, which left it less dense, with wider voids. r²SCAN relaxed the cells to zero pressure, though a cube keeps a shear stress of about 1 GPa, and aged them: it put a vacancy (neutral, and +2) or a proton at each O, or a hydride beside each metal atom, relaxed, undid that and relaxed again, and kept any form that was over 0.04 eV lower with no O–O or metal–metal bond. A wider search can still find lower ones. A sputtered or ALD film isn't made so, and its structure may differ.", "known_errors": "An initial-state shift can have the wrong sign beside a defect: in our first 450 or so defects, r²SCAN's hole added 0.4 to 1.0 eV at a hydroxyl, and took 0.3 to 1.0 eV from a metal with trapped electrons, 0.2 ± 0.1 from a hydride's metal and 0.1 ± 0.2 from an O beside a vacancy. Beside a charged defect that was alone, with no free carriers, the shifts would be roughly 0.2 eV higher for each positive charge and lower for each negative one, which can be 100% of them, and that isn't added. The few drawn atoms leave the zero of the shifts with a hole unsure by about 0.04 eV, or 8% of a shift of 0.5 eV. In five defects' cells, a cutoff of 600 eV or four k-points moved r²SCAN's shifts by at most 0.01 eV, or 2% of their mean size. Between gases, such shifts were within about 5% of those of PySCF with all electrons, though each metal had only two or three gases. No larger cell was tried, and no second code has repeated a film.", "lab_check": "Against hydroxyls' measured O 1s shifts in eight crystalline hydroxides and oxyhydroxides, r²SCAN's were 14% (0.16 eV) off on average, mostly too small, which passes our bar of 25%. LAK's and HSE06's were 12% off. In amorphous InGaZnO₄, ZnGa₂O₄ and ZnAl₂O₄, seven separations of O 1s from a metal's line, less the same in that metal's own oxide, were 92% (0.23 eV) off in r²SCAN, which misses that bar, though the sources themselves scatter by 0.1 to 0.3 eV. The shifts of metal–metal bonds in GaSe and InSe had the right sign and were 33% too small, but are too few for a test. No shift at a vacancy or a hydride was checked.", "series": "XPS shifts: single H atoms in oxygen vacancies in amorphous InGaZnO₄ of low density (4.75 g/cm³)", "cell": {"name": "cell 6, site 102", "atoms_with_no_defect": "In24 Ga24 Zn24 O96", "side_Å": 13.84, "film's_density_g/cm³": 4.75}, "charge": "−1", "hydrogen_is": "H on metal", "metals_about_the_vacant_site_in_the_perfect_film": "In2GaZn", "atoms_within_4_Å_of_the_defect_or_described_below,_by_their_numbers_in_this_cell,_xyz_in_Å": "the vacant site: -0.56 -0.63 -0.03; H 167: 0.00 0.00 0.00; Ga 34: 1.30 0.33 -0.82; Zn 54: -1.27 0.47 1.58; O 75: -1.97 1.41 -0.15; In 15: -2.38 -2.13 -1.15; O 72: -0.05 -0.64 2.69; O 120: 2.78 0.27 0.32; O 130: 1.80 -1.02 -2.00; O 110: 1.54 -2.29 1.12; O 139: 1.38 1.93 -1.72; O 141: -2.05 -3.14 0.59; In 11: 2.01 -0.55 2.23; Ga 40: -2.23 1.25 -1.95; In 1: -0.27 -3.06 2.05; O 77: -0.97 -2.42 -2.68; O 154: -2.88 -0.46 -2.28; O 122: -1.32 2.41 2.30; Zn 65: 2.60 -2.50 -0.39; O 107: -2.87 0.11 2.69; O 153: 2.16 1.62 2.55; In 4: -1.50 3.40 0.39; O 73: -1.05 1.19 -3.42; O 78: -4.25 -1.46 0.12; Zn 63: 0.62 2.79 2.55; O 135: 0.50 3.82 0.85", "about_this_form": ["In r²SCAN this form's highest filled level lies over the conduction edge or within 0.3 eV of it, so in a larger cell the band may take its electrons.", "Its H is bonded as at charge +1, and metals nearby trap the two further electrons. Except in Ga-rich films with no In, such forms nearly always lie over their site's form at +1 in HSE06, even with the Fermi level at the conduction edge.", "The film doesn't go back once this defect is undone, so its changes include a lasting rearrangement."], "atoms": [{"line": "O 1s of atom 110", "is": "the most changed O within 4 Å", "neighbours_(and_how_many_O_each_metal_has)": "Zn at 1.86 Å (4 O), In at 2.11 Å (5 O), In at 2.17 Å (3 O)", "from_the_defect_Å": 2.92, "in_the_perfect_film": "Zn at 1.89 Å (4 O), In at 2.07 Å (5 O), In at 2.23 Å (5 O)", "moved_from_there_Å": 0.3, "initial-state_shift_in_r²SCAN_eV": -1.06, "of_which_the_change_from_the_perfect_film_eV": -0.48, "shift_with_the_hole_eV": {"r²SCAN": -1.39, "LAK": -1.4, "HSE06": -1.5}}, {"line": "Ga 2p of atom 34", "is": "the nearest metal to an H on metal", "neighbours": "O at 1.84, 1.86 and 1.87 Å; H at 1.57 Å; nearest metal Zn at 3.14 Å", "from_the_defect_Å": 1.57, "in_the_perfect_film": "O at 1.85, 1.85, 1.88 and 1.88 Å; nearest metal Zn at 3.20 Å", "moved_from_there_Å": 0.38, "initial-state_shift_in_r²SCAN_eV": 0.0, "of_which_the_change_from_the_perfect_film_eV": -0.07, "shift_with_the_hole_eV": {"r²SCAN": -0.23, "LAK": -0.22, "HSE06": -0.25}}, {"line": "In 3d of atom 1", "is": "a metal with a share of the trapped electrons", "neighbours": "O at 2.17, 2.30 and 2.51 Å; nearest metal Zn at 3.14 Å", "from_the_defect_Å": 3.22, "in_the_perfect_film": "O at 2.07, 2.10, 2.12, 2.23 and 2.45 Å; nearest metal Zn at 3.00 Å", "moved_from_there_Å": 0.87, "s_electrons_gained_in_r²SCAN": 0.34, "initial-state_shift_in_r²SCAN_eV": -0.43, "of_which_the_change_from_the_perfect_film_eV": -0.41, "shift_with_the_hole_eV": {"r²SCAN": -1.05, "LAK": -0.98, "HSE06": -1.15}}], "other_atoms_within_4_Å": {"columns": "the atom (and its neighbours), its distance from the defect in Å, its initial-state shift in r²SCAN, and the change in that from the perfect film, in eV", "rows": ["Zn 54 (4 O and 1 H, was 5 O) 2.08 0.16 0.44", "O 75 (InGaZn) 2.43 -0.32 0.26", "In 15 (5 O, was 6 O) 2.61 0.01 0.22", "O 72 (In2Zn2) 2.77 -0.33 0.18", "O 120 (InGa3, was InGa2) 2.81 -0.13 -0.19", "O 130 (In2GaZn) 2.87 0.04 0.07", "O 139 (InGaZn) 2.93 -0.12 0.03", "O 141 (In2Zn) 2.98 -0.06 -0.02", "In 11 (5 O) 3.05 -0.52 -0.07", "Ga 40 (4 O) 3.16 -0.12 0.12", "O 77 (In3) 3.23 0.11 0.18", "O 154 (In2Ga, was In3Ga) 3.24 -0.26 -0.01", "O 122 (In2Zn2) 3.58 -0.12 0.07", "Zn 65 (4 O) 3.63 -0.39 -0.45", "O 107 (InZn3) 3.64 -0.19 0.04", "O 153 (InGaZn) 3.71 -0.34 -0.07", "In 4 (5 O) 3.73 -0.15 0.11", "O 73 (InGaZn2) 3.78 0.01 -0.01", "O 78 (In2Zn2) 3.78 -0.09 0.11", "Zn 63 (4 O) 3.83 -0.21 0.02", "O 135 (In2Zn) 3.94 -0.30 0.08"]}, "initial-state_shifts_in_r²SCAN_of_the_cell's_95_O": {"mean_change_from_the_perfect_film_of_the_15_within_4_Å_eV": 0.02, "greatest_eV": {"here": 0.89, "at_the_same_sites_in_the_perfect_film": 1.05}, "number_over_+0.8_eV": {"here": 2, "at_the_same_sites_in_the_perfect_film": 2}}, "rough_addition_to_the_shifts_beside_the_defect_if_it_were_alone,_with_no_background_or_free_carriers,_as_a_point_charge_in_the_film's_calculated_static_permittivity_eV": -0.3, "mean_seconds_for_one_hole_on_16_vCPUs,_with_the_last_two_starting_from_r²SCAN's_orbitals": {"the start in PBEsol": 332, "r²SCAN": 471, "LAK": 544, "HSE06": 2724}, "run_times": ["r²SCAN ground state, with core levels and field gradients, in VASP, 2 runs (168 atoms): 611 to 1,453 s each on 16 vCPUs (AMD EPYC, Intel Xeon).", "single points with a core hole in r²SCAN, then LAK, then HSE06, in VASP, 3 runs (168 atoms): 3,333 to 4,676 s each on 16 vCPUs (AMD EPYC, Intel Xeon).", "LAK ground state, with core levels and field gradients, in VASP (168 atoms): 978 s on 16 vCPUs (Intel Xeon).", "HSE06 ground state, with core levels and field gradients, in VASP (168 atoms): 3,305 s on 16 vCPUs (Intel Xeon)."]}